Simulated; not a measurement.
{"formula": "CsAlBr4", "space_group": "Pnma", "property": "effective masses", "method": {"name": "r²SCAN+rVV10 without spin–orbit coupling or phonons, as the bare bands' conductivity masses, averaged over each edge's carriers at 300 K", "program": "The DFT code and BoltzTraP2 26.3.1", "known_error": "We have no test on bands as narrow as its holes', whose masses depend strongly on the functional, and whose real carriers often hop as small polarons, while in our tests the electrons' masses of 12 semiconductors were 8% off HSE06's."}, "notes": ["A carrier's mass is the harmonic mean over directions.", "The distance to the next band is the least at one k-point, among the states within 0.1 eV of the edge.", "The remaining notes are on the crystal's structure and ground state.", "The gap of a halide in r²SCAN+rVV10 is typically 25 to 35% too narrow, by our tests."], "caution": "The crystal's structure or ground state is in some doubt; see the notes after the results.", "values": {"electron_mass_mₑ": 0.39, "electron_masses_by_direction_mₑ": {"along b": 0.35, "along c": 0.41, "along a": 0.43}, "electron_density_of_states_mass_mₑ": 0.39, "effective_density_of_conduction_states_at_300_K_per_cm3": 6e+18, "conduction_bottom_at": "Γ", "distance_to_the_next_conduction_band_eV": 0.37, "hole_mass_mₑ": 3.7, "hole_masses_by_direction_mₑ": {"along b": 1.4, "along c": 13, "along a": 37}, "hole_density_of_states_mass_mₑ": 6.8, "effective_density_of_valence_states_at_300_K_per_cm3": 4.5e+20, "valence_top_at": "Γ", "distance_to_the_next_valence_band_eV": 0.0}, "structure": {"cell": {"a": 12.082, "b": 7.404, "c": 9.791}, "sites": [["Cs", "4c", 0.1811, 0.25, 0.1731], ["Al", "4c", 0.0727, 0.25, 0.6926], ["Br", "4c", 0.2277, 0.25, 0.5555], ["Br", "4c", 0.4101, 0.25, 0.9291], ["Br", "8d", 0.0818, 0.0002, 0.8335]], "relaxed_in": "r²SCAN+rVV10", "starting_structure": "a measured one from the Crystallography Open Database"}, "ground_state": {"method": "r²SCAN+rVV10", "program": "dft", "energy_above_hull_meV_per_atom": 5, "magnetic_order": "none"}, "notes_on_the_results": {"notes": ["The remaining notes are on the crystal's structure and ground state.", "The crystal lies 5 meV per atom above another structure of this formula, one built by analogy with a form of CsTlBr₄, in space group P2_12_12_1."]}, "run_times": {"this_property": ["r²SCAN+rVV10 single point with band energies, 6 runs (24 atoms, 12 k-points): from 15 s (bands at 20 k-points) to 63 s (bands at 320 k-points) on 16 vCPUs (AMD EPYC), summing to 3.7 min.", "BoltzTraP2, band interpolation and Boltzmann transport (24 atoms, 16 bands, 310 irreducible k-points): 7 s on 4 vCPUs (AMD EPYC).", "Together these used 59 vCPU-minutes."]}}